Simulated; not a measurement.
{"formula": "BaPtAuBi2", "space_group": "P2_1/m", "property": "optical response and colour of a metal", "method": {"name": "r²SCAN+rVV10", "program": "dft", "known_error": "In our tests on 21 metals, its reflectance near 633 nm missed the measured one by 4 percentage points in the median, but by 19 to 28 in copper, TiN and AuAl₂, and in an earlier test by 38 in VN."}, "notes": ["The spectrum is that of independent particles, without local fields or spin–orbit coupling. The free electrons' damping isn't calculated, but taken as 0.1 eV. The transitions between bands are smeared by 0.1 eV, and their lifetimes, which would smooth peaks and dips, are left out.", "A reflectance is a flat surface's at normal incidence, and the colour is that of its mirror reflection in daylight. They and ε are means over polarisations. The film is free-standing and has that mean ε, and the sunlight is AM1.5G. The sphere is far smaller than the wavelength, and a value for a range is a mean over photon energy.", "r²SCAN+rVV10 puts the filled d bands of Au too high, so any transitions from them begin too low, in a true metal by some tenths of an eV.", "The lowest plasmon is taken as the first energy at which ε₁ rises through zero with an ε₂ under 2, or under 5 if that zero is sharp. The strongest peak of energy loss can lie far higher. Over 8 eV ε₁ often grazes zero, so the plasmon can be many eV wide, and another zero could have counted. Its energy hasn't been tested against measurement."], "values": {"unscreened_plasma_energy_of_free_electrons_eV": 3.49, "least_unscreened_plasma_energy_over_polarisations_eV": 2.51, "polarisation_of_plasmon_and_onset": "in the direction in which the crystal conducts best", "lowest_plasmon_eV": 11.0, "interband_onset_eV": null, "reflectance_percent": {"450 nm": 47, "550 nm": 47, "633 nm": 49, "650 nm": 50}, "permittivity_at_633_nm": {"ε1": 0.32, "ε2": 15}, "interband_ε2": {"0.5 eV": 61, "0.75 eV": 48, "1 eV": 25, "1.25 eV": 18, "1.5 eV": 21, "2 eV": 15, "3 eV": 12, "5 eV": 8.0}, "colour_CIELAB": {"L*": 74, "a*": 1, "b*": 0, "C*": 1}, "sunlight_absorbed_by_an_opaque_piece_percent": 45, "daylight_through_a_10_nm_film_percent": 30, "width_of_hyperbolic_range_eV": 0.0, "absorption_of_a_small_sphere_in_water_um2_per_um3": {"400 to 700 nm": 18, "700 to 1350 nm": 6.8}, "mean_interband_ε2_from_800_to_2500_nm": 32}, "structure": {"cell": {"a": 4.98, "b": 4.926, "c": 11.019, "beta": 91.3}, "sites": [["Ba", "2e", 0.2361, 0.25, 0.2463], ["Pt", "2e", 0.2526, 0.25, 0.6183], ["Au", "2e", 0.8022, 0.25, 1.0006], ["Bi", "2e", 0.2933, 0.25, 0.865], ["Bi", "2e", 0.748, 0.25, 0.501]], "relaxed_in": "r²SCAN+rVV10", "starting_structure": "a calculated one from the Open Quantum Materials Database"}, "ground_state": {"method": "r²SCAN+rVV10", "program": "dft", "energy_above_hull_meV_per_atom": 0, "magnetic_order": "none"}, "notes_on_the_results": {"notes": ["The free electrons' plasma energy is 3.49 eV (4.1 along b, 3.6 along a and 2.5 along c). The plasmon is given for light polarised in the direction in which the crystal conducts best. That polarisation's ε₁ first rises through zero at 2.03 eV, but with an ε₂ of 14 that is too damped to count as a plasmon. The lowest zero that is sharp, or has little loss, is the plasmon at 11.00 eV.", "For light polarised in the direction in which the crystal conducts best, the ε₂ of the transitions between bands is already over 1 at 0.3 eV, the lowest energy that is looked at, so no onset is given. A clear window, in which it stays under 1 just above the plasmon, is looked for only where the plasmon lies under 5 eV.", "At 633 nm, by axis, ε is −0.76 + 14i along b, −0.40 + 15i along a and 2.1 + 17i along c.", "The absorption of a small sphere of it in water has no strong, clear peak between 0.5 and 5 eV, but rises to 60 μm² per μm³ by 5 eV. The sphere's plasmon needs ε₁ near −3.5 and a small ε₂.", "From 1.07 eV to 2.03 eV, ε₁ is negative for one polarisation and positive for another, and that is the widest of several such stretches. But to count as hyperbolic it has to be larger in size than ε₂ in both, and no such range is 0.05 eV wide. Within that stretch it comes nearest at 1.28 eV, where ε is −8.0 + 18i at 8° from a and 8.0 + 21i nearly perpendicular to the ab plane."]}, "run_times": {"this_property": ["r²SCAN+rVV10 single point with independent-particle optics (10 atoms, 216 k-points, 173 bands, k·p interpolation between the k-points): 73 s on 16 vCPUs (AMD EPYC)."]}}